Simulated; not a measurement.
{"formula": "CsEuS2", "space_group": "P6_3/mmc", "property": "Bader charges", "method": {"name": "r²SCAN+rVV10, with Bader's analysis of the density", "program": "our DFT code", "known_error": "In our tests on over 100 crystals, our DFT code's and VASP's mean charges of an element differed by 0.01 e in the median, and by about 0.3 e at most, in perchlorates, where our DFT code's match a calculation with all the electrons."}, "notes": ["A Bader charge is not an oxidation state: in a salt it's usually smaller, and in an alloy it also counts how the atoms share the space.", "Our own script averages the atoms' charges, and gives any maximum of the density on a bond between two like atoms of a non-metal or metalloid to those atoms.", "Electrons between the atoms, as in an electride, count as an atom's unless the density has a maximum there.", "The remaining notes are on the crystal's structure and ground state.", "r²SCAN can make the volume of a compound of divalent Eu 5% too small. It also binds trivalent Eu too weakly, by about 0.6 eV for each Eu atom beyond its usual error, in our test against measurement."], "caution": "The crystal's structure or ground state is in some doubt; see the notes after the results.", "structure": {"cell": {"a": 4.201, "c": 15.834}, "sites": [["Cs", "2c", "1/3", "2/3", 0.25], ["Eu", "2a", 0, 0, 0], ["S", "4f", "1/3", "2/3", 0.5917]], "relaxed_in": "r²SCAN+rVV10", "starting_structure": "a calculated one from the Materials Project"}, "values": {"mean_charges_e": {"Cs": 0.78, "Eu": 1.77, "S": -1.27}, "mean_basin_volumes_Å3": {"Cs": 36.5, "Eu": 18.2, "S": 33.1}}, "ground_state": {"method": "r²SCAN+rVV10", "program": "our DFT code", "energy_above_hull_meV_per_atom": 28, "magnetic_order": "ferromagnetic", "kind_of_order_is_decided_in_this_method": false}, "notes_on_the_results": {"notes": ["The remaining notes are on the crystal's structure and ground state.", "Its Eu has a moment of about 6 μB, which marks it as trivalent, or nearly so. The real trivalent ion has no moment in its ground state, since its orbital moment, which is left out here, cancels its spin. r²SCAN+rVV10 also puts its one empty majority-spin 4f level at or just above the Fermi level, which closes any real gap or makes it far too narrow.", "The magnetic order is undecided, since the lowest states are too close to rank with confidence.", "r²SCAN puts europium's filled 4f states too high, which often closes a gap, and then makes its magnetic order unreliable. In that functional the crystal's electrons nearly fill whole bands, so the real one may well be a semiconductor.", "r²SCAN+rVV10 can choose the wrong magnetic order in a metal."]}, "run_times": {"this_property": ["Our DFT code, r²SCAN+rVV10 single point with Bader charges (8 atoms, 576 k-points, spin-polarised): 31 s on 16 vCPUs (AMD EPYC)."]}}